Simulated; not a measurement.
{"formula": "Y3MoO6", "space_group": "R-3", "property": "band gap and magnetic moments under pressure", "method": {"name": "r²SCAN+U (U = 2.7 eV on Mo), from cells of slightly less and more volume with the shape and atoms relaxed, at 0 K", "program": "dft", "known_error": "In our tests of r²SCAN on nine mostly stiff crystals without moments, the gap's dE/d ln V was on average 1.0 eV from the measured one and its dE/dP 7 meV per GPa, though a soft crystal's error per GPa can be many times that, and those tests say nothing of a magnet's slopes."}, "notes": ["The remaining notes are on the crystal's structure and ground state.", "The gap in r²SCAN+U may be too narrow, but a U on Mo or W can also open a gap in a crystal that is really a metal.", "r²SCAN+U can choose the wrong magnetic order, or give one to a crystal that really has none."], "caution": "Some of these results are doubtful; see the notes after them.", "values": {"gap_slope_with_pressure_meV_per_GPa": 5.6, "gap_slope_with_log_volume_eV": -0.89, "least_direct_gap_slope_with_log_volume_eV": -1.0, "log_moment_slope_with_log_volume": 0.12, "hydrostatic_bulk_modulus_GPa": 159}, "structure": {"cell": {"a": 9.478, "c": 10.968}, "sites": [["Y", "18f", 0.041, 0.2665, 0.2057], ["Mo", "3a", 0, 0, 0], ["Mo", "3b", 0, 0, 0.5], ["O", "18f", 0.0266, 0.2121, 0.4039], ["O", "18f", 0.0279, 0.1859, 0.8767]], "relaxed_in": "r²SCAN+U (U = 2.7 eV on Mo)", "starting_structure": "a calculated one from the Alexandria database"}, "ground_state": {"method": "r²SCAN+U", "program": "dft", "energy_above_hull_meV_per_atom": 0, "band_gap_eV": 3.35, "magnetic_order": "antiferromagnetic"}, "notes_on_the_results": {"notes": ["With 2% less and more volume (steps of 0.02 in ln V), and the shape and atoms relaxed, in the same magnetic order, the pressure changes by +3.31 and −3.04 GPa, which is a bulk modulus of 159 GPa. Each 1% of volume changes a by 0.29% and c by 0.42%.", "The r²SCAN+U gap changes by +18 meV when squeezed and by −17 meV when stretched, so dE/d ln V is −0.89 eV and dE/dP is 5.6 meV per GPa.", "The least direct gap changes by +21 meV when squeezed and by −19 meV when stretched, so its dE/d ln V is −1.00 eV and its dE/dP is 6.3 meV per GPa.", "The integral of the spin density's size, which is 0.31 μB per atom, changes by −0.25% when squeezed and by +0.25% when stretched, so d ln m/d ln V is 0.12.", "A slope of under 1 eV in the volume is within the method's error, so even its sign is unsure."]}, "run_times": {"this_property": ["r²SCAN+U relaxation in a fixed cell, 9 runs (40 atoms, 4×4×4 k-mesh, spin-polarised): from 2.2 min (3 steps) to 4.4 min (4 steps) on 16 vCPUs (AMD EPYC), summing to 31 min.", "r²SCAN+U single point with band energies, 3 runs (40 atoms, 4×4×4 k-mesh, bands at 64 k-points, spin-polarised): 1.9 to 3.0 min each on 16 vCPUs (AMD EPYC), summing to 7.4 min.", "Together these used 10 vCPU-hours."]}}